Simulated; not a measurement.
{"formula": "BaTiN2", "space_group": "P4/nmm", "property": "relaxed structure and formation energy", "method": {"name": "r²SCAN", "program": "dft", "known_error": "On compounds other than oxides and halides in our tests, it missed measured formation enthalpies by 0.06 eV per atom and volumes by 1.6% on average. Its competing phases and elements may have used any of our builds. Put on one zero, their energies agreed within 0.13 meV per atom in nine of ten, but about one magnetic run in fifty ended in another state."}, "notes": ["A learned potential took the relaxation's first steps, and DFT finished it. No distortion of lower symmetry was looked for, except any that an order of spins or orbitals brings, so the crystal may be unstable against one.", "The hull is built from a list of measured and predicted phases of these elements, in the same method. Most of those were relaxed by a learned potential and then loosely by DFT, which in a few left the potential's cell as it was.", "In our tests the cohesive energies of 22 transition metals missed by 0.4 eV per atom on average, and a compound carries its elements' errors in proportion.", "A label such as N1 counts that element's sites, in the structure's order.", "The formation energy is relative to bcc Ba, ω-Ti (lower in r²SCAN than its usual form) and N₂ molecules.", "Our list of phases has no other structure of this formula, so none was compared."], "values": {"formation_energy_eV_per_atom": -1.525, "energy_above_hull_meV_per_atom": 0, "cohesive_energy_eV_per_atom": 5.6, "band_gap_eV": 1.0, "gap_is_direct": false, "least_direct_gap_eV": 1.2, "density_g_per_cm3": 5.55, "volume_Å3_per_atom": 15.96, "magnetic_order": "none", "dimensions_of_bonding": 3, "is_polar": false, "nearest_neighbours_Å": {"Ti–N": 1.81, "Ba–N": 2.83}, "neighbours": {"Ba": "5 N (4 at 2.83 and 1 at 2.93 Å) [BaN₅ square pyramid; 4 more N at 3.32 Å]", "Ti": "5 N (1 at 1.81 and 4 at 2.09 Å) and 4 Ti at 3.09 Å [TiN₅ square pyramid]", "N1": "4 Ti at 2.09 Å", "N2": "1 Ti at 1.81 Å and 5 Ba (4 at 2.83 and 1 at 2.93 Å)"}, "shortest_distances_of_other_pairs_Å": {"Ba–Ti": 3.3, "Ba–Ba": 3.92}, "lowest_mixture_of_other_formulas": [{"formula": "Ba5Ti2N6", "space_group": "P-1", "share_of_atoms": 0.58, "formation_energy_eV_per_atom": -1.232, "structure_is_from": "the Materials Project"}, {"formula": "Ti9N10", "space_group": "P-1", "share_of_atoms": 0.339, "formation_energy_eV_per_atom": -1.882, "structure_is_from": "our own calculations"}, {"formula": "BaN2", "space_group": "C2/c", "share_of_atoms": 0.08, "formation_energy_eV_per_atom": -0.68, "structure_is_from": "the Materials Project"}], "energy_above_that_mixture_meV_per_atom": -117}, "structure": {"origin_choice": 2, "cell": {"a": 3.985, "c": 8.04}, "sites": [["Ba", "2c", 0.25, 0.25, 0.3309], ["Ti", "2c", 0.25, 0.25, 0.9207], ["N", "2a", 0.75, 0.25, 0], ["N", "2c", 0.25, 0.25, 0.6953]], "relaxed_in": "r²SCAN", "before_relaxation": {"source": "a calculated one, made by putting other elements into a structure from the Materials Project or the Crystallography Open Database and relaxing it with the learned potential PET-OMat", "space_group": "P4/nmm", "origin_choice": 2, "cell": {"a": 4.007, "c": 8.147}, "sites": [["Ba", "2c", 0.25, 0.25, 0.3308], ["Ti", "2c", 0.25, 0.25, 0.9209], ["N", "2a", 0.75, 0.25, 0], ["N", "2c", 0.25, 0.25, 0.6957]]}}, "notes_on_the_results": {"notes": ["Through its 5 N, Ba shares edges with 8 Ba, and corners with 4 Ba (Ba–N–Ba 171°) and 5 Ti. Through its 5 N, Ti shares edges with 4 Ti, and corners with 5 Ba and 4 Ti (Ti–N–Ti 145°).", "The relaxed crystal is itself among the listed phases, one built by analogy with a form of CaTiN₂.", "No lower state came from starting with parallel or opposed spins.", "The band gap is indirect, from M to Γ. The least direct gap lies at Z.", "At its size, the gap in r²SCAN is typically 20 to 40% too narrow, by our tests, and can be under half the real one."]}, "run_times": {"relaxation_and_ground_state": ["r²SCAN single point, 4 runs (8 atoms): from 5 s (75 k-points, light settings) to 8 s (294 k-points) on 4 vCPUs (AMD EPYC), summing to 28 s.", "r²SCAN relaxation (8 atoms, 150 k-points, 6 steps): 13 s on 4 vCPUs (AMD EPYC).", "r²SCAN single point with band energies, 2 runs (8 atoms, 64 k-points): 6 s (bands at 15 k-points) and 8 s (bands at 70 k-points) on 4 vCPUs (AMD EPYC).", "Together these used 3.7 vCPU-minutes."]}}